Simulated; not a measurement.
{"reaction": "Hf(CH2SiMe3)Cl3 → HfCl3 + CH2SiMe3", "what": "Loss of CH2SiMe3 from trichloro(trimethylsilylmethyl)hafnium as a radical, in the gas", "ligands": {"CH2SiMe3": "trimethylsilylmethyl"}, "about": "Each species is calculated as one uncharged molecule in vacuum, in its lowest form found, whatever its form in a real solid, liquid or vapour. Molecules are chosen to fill series, and some have never been made.", "series": ["Loss of CH2SiMe3 from M(CH2SiMe3)Cl3 as a radical, in the gas", "Loss of X from HfCl3X as a radical, in the gas"], "method": {"program": "The DFT code, in Gaussian basis sets, with all electrons and scalar relativity (X2C).", "structures": "Shapes, conformers and spins were searched with the learned potential OrbMol-v2. The lowest few of each spin were then relaxed in PBE0-D3(BJ), which also gave the harmonic vibrations. That used x2c-TZVPPall on C and H, and the energies' basis on other atoms.", "energies": "Single points on those structures, each with a search for lower electronic states, in x2c-TZVPPall (quadruple zeta from K on) with added diffuse functions, and with no counterpoise correction. Open shells are unrestricted, and so is a singlet where that lowers it. Each species has the spin that is lowest in ωB97M-V, which is the main method. ωB97M(2) is a double hybrid. Its second-order term can fail badly for a partly filled d shell, above all in the first row.", "CCSD(T)": "On restricted Hartree–Fock orbitals, in x2c-TZVPPall, plus MP2's change on going to x2c-QZVPPall with added diffuse functions. Hf to Hg instead have cc-pwCVTZ-PP and cc-pwCVQZ-PP, with core potentials. The valence is correlated, with any shells just under it, and the rest is frozen. It isn't extrapolated to a complete basis.", "thermal_terms": "An ideal gas at 1 bar, of rigid rotors with PBE0-D3(BJ)'s unscaled harmonic vibrations. The entropy of modes under about 100 cm⁻¹ is damped by Grimme's formula. Only one conformer counts, so entropies and free energies of floppy molecules are rough. All the methods share these terms, and the spin–orbit shift.", "charges_and_bond_orders": "Intrinsic charges and spin populations come from the DFT code's own form of intrinsic atomic orbitals, and bond orders are Wiberg–Mayer indices in similar orbitals.", "spin_orbit_coupling": "Its shift is that of self-consistent two-component PBE0, in a triple-zeta basis with spin–orbit core potentials on heavy atoms. A light degenerate radical has its first-order lowering instead, and a free F, Cl or Br atom has its hydride's shift plus that lowering (an atom's from the DFT code's built-in PBE atom)."}, "check_against_measurements": "This reaction counts as unchecked, as the check had too few cases like it. On 30 measured transition metals' bond enthalpies (nearly all to F, Cl or methyl, and none of them to Zr or Hf), ωB97M-V is off by a mean of 18 kJ/mol (4.8%), and passes the marks that were set beforehand.", "check_of_the_search": "Of 139 random reactions that were searched again, with 2.5 times the effort and other random starts, 0 of 263 species and 2 of 32 saddles came out over 4 kJ/mol lower. The largest fall in a barrier was 41 kJ/mol (13%). The reaction enthalpies moved by a mean of 0.1 kJ/mol (0.04%). That leaves out 1 whose repeat hadn't ended.", "products_less_reactants": {"enthalpy_at_298_K_kJ_per_mol": {"ωB97M-V": 339.8, "PBE0-D3(BJ)": 332.0, "r²SCAN-D4": 319.4, "ωB97M(2)": 343.5, "CCSD(T)": 337.5}, "agreement": "The 5 values agree on its sign. They span 24 kJ/mol, or 7% of ωB97M-V's.", "its_parts_kJ_per_mol": {"ωB97M-V electronic energy": 347.5, "spin–orbit shift": -0.3, "PBE0-D3(BJ) zero-point energy": -8.7, "heating to 298 K": 1.3}, "PBE0-D3(BJ)_entropy_at_298_K_J_per_mol_K": 193, "ωB97M-V_Gibbs_energy_at_1_bar_kJ_per_mol": {"298 K": 282, "500 K": 242, "700 K": 202}, "D3(BJ)_dispersion's_part_of_PBE0's_value_kJ_per_mol": 21.1}, "the_broken_bond_in_PBE0-D3(BJ)": {"ligand": "CH2SiMe3", "distances_Å": {"Hf–C": 2.142}, "bond_order": 0.94, "relaxed_force_constant_N_per_m": 224, "ligand's_intrinsic_charge_e": -0.3, "ligand's_Bader_charge_e": -0.47, "electronic_energy_to_part_the_unrelaxed_fragments_kJ_per_mol": 398, "their_relaxation_afterwards_kJ_per_mol": {"the rest": -18, "the ligand": -41}}, "ceilings_on_the_rate": {"method": "A rough ceiling, as no path was searched: the equilibrium constant, times the rate at which the two products would rejoin if every collision of hard spheres 5 Å across did so, and at most kT/h. A barrier to rejoining, a change of spin or the need to line up makes the real rate lower, perhaps by powers of ten. It's the forward rate alone, in the high-pressure limit, so a small molecule at a reactor's pressure can be far slower, and a surface far faster. The rates aren't checked against measurements, and an error of 10 kJ/mol changes one 8-fold at 300 °C. The methods share their entropies, whose error can be tenfold too, and isn't in the spread.", "200 °C": {"log10_of_the_rate_per_s": {"ωB97M-V": -17.6, "PBE0-D3(BJ)": -16.8, "r²SCAN-D4": -15.4, "ωB97M(2)": -18.0, "CCSD(T)": -17.4}, "spread_across_methods_in_powers_of_ten": 2.7, "in_ωB97M-V": {"set_by": "the products' parting", "ΔH_kJ_per_mol": 338, "log10_of_the_prefactor_of_exp(−ΔH/RT)_per_s": 19.7}}, "300 °C": {"log10_of_the_rate_per_s": {"ωB97M-V": -11.1, "PBE0-D3(BJ)": -10.4, "r²SCAN-D4": -9.2, "ωB97M(2)": -11.4, "CCSD(T)": -10.9}, "spread_across_methods_in_powers_of_ten": 2.2, "in_ωB97M-V": {"set_by": "the products' parting", "ΔH_kJ_per_mol": 337, "log10_of_the_prefactor_of_exp(−ΔH/RT)_per_s": 19.6}}, "400 °C": {"log10_of_the_rate_per_s": {"ωB97M-V": -6.5, "PBE0-D3(BJ)": -5.9, "r²SCAN-D4": -4.9, "ωB97M(2)": -6.8, "CCSD(T)": -6.3}, "spread_across_methods_in_powers_of_ten": 1.9, "in_ωB97M-V": {"set_by": "the products' parting", "ΔH_kJ_per_mol": 336, "log10_of_the_prefactor_of_exp(−ΔH/RT)_per_s": 19.6}}}, "species": [{"species": "Hf(CH2SiMe3)Cl3", "name": "trichloro(trimethylsilylmethyl)hafnium", "formula": "C4H11Cl3HfSi", "spin": "singlet", "starts_relaxed": {"by the learned potential": 24, "by DFT, until clearly higher": 2}, "in_PBE0-D3(BJ)": {"bonds_to_the_centre": [{"ligand": "CH2SiMe3", "count": 1, "distances_Å": {"Hf–C": 2.142}, "bond_order": 0.94, "relaxed_force_constant_N_per_m": 224, "ligand's_intrinsic_charge_e": -0.3}, {"ligand": "Cl", "count": 3, "distances_Å": {"Hf–Cl": 2.317}, "bond_order": 1.05, "relaxed_force_constant_N_per_m": 245, "ligand's_intrinsic_charge_e": -0.33}], "angles_degrees": {"C–Hf–Cl": [106, 107], "Cl–Hf–Cl": [112, 113]}, "centre's_charge_e": {"intrinsic": 1.29, "Bader": 2.38}, "dipole_moment_D": 1.9, "highest_filled_level_eV": -8.0, "orbital_gap_eV": 6.4, "zero_point_energy_kJ_per_mol": 367.1, "entropy_at_298_K_J_per_mol_K": 542, "strongest_harmonic_infrared_bands_[cm⁻¹,km/mol]": [[376, 80], [385, 76], [865, 180], [927, 234], [1274, 78]], "atoms_Å": "Hf 0.000 0.000 0.000; C -2.915 -3.817 1.478; Si -2.556 -2.315 0.417; C -4.091 -1.253 0.281; C -2.019 -2.887 -1.287; C -1.184 -1.300 1.222; H -2.033 -4.455 1.566; H -3.219 -3.523 2.485; H -3.720 -4.417 1.045; H -3.907 -0.360 -0.319; H -4.435 -0.934 1.267; H -4.903 -1.812 -0.191; H -1.868 -2.049 -1.973; H -1.088 -3.457 -1.244; H -2.784 -3.531 -1.726; H -1.617 -0.717 2.046; H -0.457 -1.994 1.671; Cl 1.510 -1.368 -1.104; Cl -1.459 1.101 -1.427; Cl 1.053 1.465 1.453"}}, {"species": "HfCl3", "name": "hafnium trichloride", "formula": "Cl3Hf", "spin": "doublet", "⟨S²⟩_in_ωB97M-V": 0.751, "starts_relaxed": {"by the learned potential": 16, "by DFT, until clearly higher": 5}, "in_PBE0-D3(BJ)": {"bonds_to_the_centre": [{"ligand": "Cl", "count": 3, "distances_Å": {"Hf–Cl": 2.307}, "bond_order": 1.06, "relaxed_force_constant_N_per_m": 251, "ligand's_intrinsic_charge_e": -0.33}], "angles_degrees": {"Cl–Hf–Cl": [120]}, "centre's_charge_e": {"intrinsic": 1.0, "Bader": 1.93}, "centre's_intrinsic_spin_population": 1.05, "dipole_moment_D": 0.0, "highest_filled_level_eV": -6.13, "orbital_gap_eV": 3.63, "zero_point_energy_kJ_per_mol": 8.3, "entropy_at_298_K_J_per_mol_K": 347, "strongest_harmonic_infrared_bands_[cm⁻¹,km/mol]": [[393, 173]], "atoms_Å": "Hf 0.000 0.000 0.000; Cl 0.525 -2.243 0.124; Cl -2.089 0.659 -0.722; Cl 1.567 1.585 0.594"}}, {"species": "CH2SiMe3", "name": "trimethylsilylmethyl radical", "formula": "C4H11Si", "smiles": "[CH2][Si](C)(C)C", "spin": "doublet", "⟨S²⟩_in_ωB97M-V": 0.753}], "run_times": ["search over shapes, conformers and spins, with the learned potential OrbMol-v2, 3 runs (4 to 20 atoms): 13 to 172 s each on 4 vCPUs (AMD EPYC).", "PBE0-D3(BJ) relaxations and vibrations, in the DFT code (20 atoms): 340 s on 16 vCPUs (AMD EPYC).", "single points in four functionals, with PBE0's charges and bond orders, in the DFT code (20 atoms): 140 s on 16 vCPUs (AMD EPYC).", "PBE0-D3(BJ) relaxations and vibrations, in the DFT code, 2 runs (4 to 16 atoms): 125 to 500 s each on 4 vCPUs (AMD EPYC).", "single points in four functionals, with PBE0's charges and bond orders, in the DFT code, 2 runs (4 to 16 atoms): 69 to 114 s each on 4 vCPUs (AMD EPYC).", "PBE0 single points without and with spin–orbit coupling, in the DFT code (20 atoms): 44 s on 8 vCPUs (AMD EPYC).", "CCSD(T) in a triple-zeta basis, and MP2 in a quadruple-zeta one, in the DFT code (20 atoms): 28 s on one H200.", "PBE0 single points without and with spin–orbit coupling, in the DFT code, 2 runs (4 to 16 atoms): 28 to 94 s each on 4 vCPUs (AMD EPYC).", "CCSD(T) in a triple-zeta basis, and MP2 in a quadruple-zeta one, in the DFT code (4 atoms): 118 s on 8 vCPUs (AMD EPYC).", "CCSD(T) in a triple-zeta basis, and MP2 in a quadruple-zeta one, in the DFT code (16 atoms): 222 s on 16 vCPUs (AMD EPYC).", "PBE0-D3(BJ) single points of the two unrelaxed fragments, in the DFT code (4 atoms): 15 s on 8 vCPUs (AMD EPYC)."]}